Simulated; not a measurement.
{"formula": "Ac2NHTe", "space_group": "I-4m2", "property": "band gap", "method": {"name": "HSE06, without phonons or spin–orbit coupling, but for the values that name the coupling", "program": "dft", "known_error": "In our tests on 150 semiconductors to which it gave 1 to 4 eV, HSE06 missed the measured gap by 0.3 eV on average, and was up to about 1 eV too narrow in ionic ones."}, "notes": ["The change that spin–orbit coupling makes to the gap is from HSE06 made self-consistent with it.", "In our tests on 16 gaps under 4 eV, HSE06 with the coupling was 0.2 eV narrower than measured on average, and it can be 1 eV narrower in an ionic crystal.", "Coordinates of k are in the reciprocal axes of the conventional cell."], "structure": {"cell": {"a": 4.191, "c": 13.946}, "sites": [["Ac", "4e", 0, 0, 0.3478], ["N", "2c", 0, 0.5, 0.25], ["H", "2d", 0, 0.5, 0.75], ["Te", "2a", 0, 0, 0]], "relaxed_in": "r²SCAN", "starting_structure": "a calculated one from the Alexandria database"}, "values": {"band_gap_eV": 1.47, "gap_type": "indirect", "valence_top_at": "zone-boundary point k = (0.5, 0.5, 0.5)", "conduction_bottom_at": "zone-boundary point k = (0, 0, 1)", "least_direct_gap_eV": 1.74, "least_direct_gap_at": "zone-boundary point k = (0, 0, 1)", "band_gap_with_spin_orbit_eV": 1.39, "gap_type_with_spin_orbit": "direct, or nearly so", "least_direct_gap_with_spin_orbit_eV": 1.39}, "ground_state": {"method": "r²SCAN", "program": "dft", "energy_above_hull_meV_per_atom": 0, "band_gap_eV": 0.95, "band_gap_with_spin_orbit_eV": 0.9, "magnetic_order": "none"}, "run_times": {"this_property": ["HSE06 single point with band energies, 2 runs (5 atoms): 5 s (32 k-points, bands at 1 k-point) and 21 s (147 k-points, bands at 4 k-points) on 16 vCPUs (AMD EPYC).", "HSE06+SOC single point with band energies (5 atoms, 32 k-points, bands at 1 k-point): 3.4 min on 16 vCPUs (Intel Xeon).", "Together these used 62 vCPU-minutes."]}}